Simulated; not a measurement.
{"formula": "Ag2CuVTe4", "space_group": "P-42m", "property": "infrared spectrum", "method": {"name": "r²SCAN+rVV10, from the harmonic vibrations at Γ and the Born charges, with the response to a field in r²SCAN", "program": "dft", "known_error": "In our tests of r²SCAN on 200 measured infrared and Raman lines of 41 crystals, half of the frequencies were within 1.6% and nine in ten within 7%, soft ones worst, but no intensity was compared with a measurement."}, "notes": ["By symmetry, the optical modes are 2A1 + B1, seen in Raman spectra alone; 4B2 + 6E, seen in both Raman and infrared spectra; and 2A2, seen in neither.", "Only a few kinds of bond are examined in naming a mode's motion, so it may also stretch others.", "The lines are at their harmonic, transverse frequencies. Stability away from Γ wasn't calculated. Intensities are areas, averaged over directions and for a mole of the formula as it's written. A relative one has the largest as 100, and is null where symmetry forbids the line. Brackets give the direction of the field that is absorbed. Only the main shares of the kinetic energy are given.", "The values leave out spin–orbit coupling.", "The remaining notes are on the crystal's structure and ground state.", "r²SCAN+rVV10 puts Cu's and Ag's filled d levels too high, so such a compound's gap is typically 0.6 to 1.1 eV too narrow, and can close."], "caution": "Some of these results are doubtful; see the notes after them.", "structure": {"cell": {"a": 6.275, "c": 5.911}, "sites": [["Ag", "2e", 0.5, 0, 0], ["Cu", "1b", 0.5, 0.5, 0.5], ["V", "1d", 0.5, 0.5, 0], ["Te", "4n", 0.2643, 0.2643, 0.2625]], "relaxed_in": "r²SCAN+rVV10", "starting_structure": "a calculated one, made by putting other elements into a structure from the Materials Project or the Crystallography Open Database and relaxing it with the learned potential PET-OMat"}, "values": {"infrared_active_lines": 10, "strongest_line_cm-1": 77, "its_intensity_km_per_mol": 45.3, "total_intensity_km_per_mol": 165, "highest_polar_longitudinal_frequency_cm-1": 277, "lines": [{"frequency_cm-1": 36, "symmetry": "A2", "relative_intensity": null, "raman_active": false, "kinetic_energy": "Ag 56%, Te 44%"}, {"frequency_cm-1": 45, "symmetry": "E (⊥ c)", "relative_intensity": 0, "raman_active": true, "kinetic_energy": "Te 49%, Ag 35%, Cu 16%"}, {"frequency_cm-1": 77, "symmetry": "E (⊥ c)", "relative_intensity": 100, "raman_active": true, "kinetic_energy": "Te 57%, Ag 39%"}, {"frequency_cm-1": 90, "symmetry": "B2 (∥ c)", "relative_intensity": 73, "raman_active": true, "kinetic_energy": "Te 73%, Cu 24%"}, {"frequency_cm-1": 128, "symmetry": "B2 (∥ c)", "relative_intensity": 5, "raman_active": true, "kinetic_energy": "Ag 71%, Te 15%"}, {"frequency_cm-1": 136, "symmetry": "E (⊥ c)", "relative_intensity": 7, "raman_active": true, "kinetic_energy": "Ag 52%, Te 31%"}, {"frequency_cm-1": 142, "symmetry": "B1", "relative_intensity": null, "raman_active": true, "kinetic_energy": "Te 100%"}, {"frequency_cm-1": 146, "symmetry": "A1", "relative_intensity": null, "raman_active": true, "kinetic_energy": "Te 100%"}, {"frequency_cm-1": 153, "symmetry": "A1", "relative_intensity": null, "raman_active": true, "kinetic_energy": "Te 100%"}, {"frequency_cm-1": 157, "symmetry": "A2", "relative_intensity": null, "raman_active": false, "kinetic_energy": "Te 56%, Ag 44%"}, {"frequency_cm-1": 160, "symmetry": "E (⊥ c)", "relative_intensity": 8, "raman_active": true, "kinetic_energy": "Te 54%, Ag 46%"}, {"frequency_cm-1": 188, "symmetry": "B2 (∥ c)", "relative_intensity": 2, "raman_active": true, "kinetic_energy": "Cu 60%, Te 37%", "motion": "stretches Cu–Te"}, {"frequency_cm-1": 195, "symmetry": "E (⊥ c)", "relative_intensity": 0, "raman_active": true, "kinetic_energy": "Cu 63%, Te 31%", "motion": "stretches Cu–Te"}, {"frequency_cm-1": 266, "symmetry": "E (⊥ c)", "relative_intensity": 83, "raman_active": true, "kinetic_energy": "V 79%, Te 17%", "motion": "stretches V–Te"}, {"frequency_cm-1": 276, "symmetry": "B2 (∥ c)", "relative_intensity": 86, "raman_active": true, "kinetic_energy": "V 83%", "motion": "stretches V–Te"}]}, "ground_state": {"method": "r²SCAN+rVV10", "program": "dft", "energy_above_hull_meV_per_atom": 63, "magnetic_order": "none"}, "notes_on_the_results": {"notes": ["The second strongest line, at 276 cm⁻¹, is 86% as strong as the strongest, so a small error could make them change places.", "The Born charges, as means over directions and each element's atoms, are 0.29 for Ag, 0.11 for Cu, 0.73 for V and −0.36 for Te. A line's dipole needn't follow from the mean Born charges, since their principal values run from −1.93 to 0.44 for Te.", "The remaining notes are on the crystal's structure and ground state.", "The crystal's relaxation began in space group Cmm2 with 8 atoms in the primitive cell, and ended within 0.03 Å of the higher symmetry of space group P-42m."]}, "run_times": {"this_property": ["r²SCAN+rVV10 finite-difference Γ-point phonons with their ground state (8 atoms, 96 k-points): 6.7 min on 16 vCPUs (AMD EPYC).", "r²SCAN DFPT permittivity and Born charges with their ground state (8 atoms, 96 k-points, 10×10×10 k-mesh for the field's response in a reduced basis): 5.9 min on 16 vCPUs (AMD EPYC).", "Together these used 3.3 vCPU-hours."]}}